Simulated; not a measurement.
{"formula": "Cr4Ni", "space_group": "Fmmm", "property": "magnetic ground state among collinear orders", "method": {"name": "r²SCAN", "program": "dft", "known_error": "On metals of V to Ni other than oxides and halides in our tests, it told rightly whether a magnet has a net moment or is an antiferromagnet in 82 of 96, made strong magnets' net moments 14% too large on average, and gave moments to 13 of 22 that have no magnetic order. Its competing phases and elements may have used any of our builds. Put on one zero, their energies agreed within 0.13 meV per atom in nine of ten, but about one magnetic run in fifty ended in another state."}, "notes": ["The moments are spins alone, and a site's is that within a sphere whose radius is about 0.4 of its atom's shortest bond.", "A label such as Cr1 counts that element's sites, in the structure's order.", "r²SCAN puts the magnetic metals Cr, Fe and Co too low in energy beside many of their compounds, so one that has been made can seem unstable, most of all where that element is among its competing phases.", "Plain r²SCAN's moments in the antiferromagnetic metals that we tested were about right where the measured ones are large, but 1 to 2 μB too high where those are about 2 μB or less. Plain r²SCAN also gives moments, small or large, to many metals that have no magnetic order.", "r²SCAN's large moments on Cr made several metals' volumes over 5% too large in our tests."], "caution": "Some of these results are doubtful; see the notes after them.", "values": {"magnetic_order": "antiferromagnetic", "kind_of_order_is_decided_in_this_method": true, "net_moment_μB_per_formula_unit": 0.0, "site_moments_μB": {"Cr1": [2.44, -2.44], "Cr2": [2.5, -2.5], "Ni": [0.31, -0.31]}, "list_of_orders": [{"order": "the ground state's order (spins opposed in all of the Cr1–Cr1 pairs at 2.53 Å, all of the Cr1–Cr2 pairs at 2.58 Å, all of the Cr1–Cr1 pairs at 2.59 Å and none of the Cr2–Cr2 pairs at 3.90 Å)", "energy_meV_per_magnetic_atom": -406}, {"order": "spins opposed in all of the Cr1–Cr1 pairs at 2.53 Å, all of the Cr1–Cr2 pairs at 2.58 Å, all of the Cr1–Cr1 pairs at 2.59 Å and all of the Cr2–Cr2 pairs at 3.90 Å", "energy_meV_per_magnetic_atom": -375}, {"order": "spins opposed in all of the Cr1–Cr1 pairs at 2.53 Å, all of the Cr1–Cr2 pairs at 2.58 Å, none of the Cr1–Cr1 pairs at 2.59 Å and none of the Cr2–Cr2 pairs at 3.90 Å", "energy_meV_per_magnetic_atom": -261}, {"order": "no moments", "energy_meV_per_magnetic_atom": 0}]}, "structure": {"cell": {"a": 3.01, "b": 4.059, "c": 20.383}, "sites": [["Cr", "8i", 0, 0, 0.1984], ["Cr", "8i", 0, 0, 0.4042], ["Ni", "4a", 0, 0, 0]], "relaxed_in": "r²SCAN", "starting_structure": "a calculated one from the Alexandria database"}, "ground_state": {"method": "r²SCAN", "program": "dft", "energy_above_hull_meV_per_atom": 57}, "notes_on_the_results": {"notes": ["By their coarse meshes of k-points, the list's energies can be several meV off.", "Spins are opposed in all of the Cr1–Cr1 pairs at 2.53 Å and in all of the Cr2–Cr2 pairs at 2.53 Å. The spins form alternating (100) layers, 1.5 Å apart.", "This is the lowest state found from 36 collinear starts. The list's distances and energies, per Cr, are from rougher runs with fewer k-points, on one structure close to the final one. With the two compared states relaxed and with the full k-points, this state lies 258 meV per Cr below the state without moments. The list leaves out further states, from −148 up."]}}